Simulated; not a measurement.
{"formula": "CsCeAgS3", "space_group": "Cmcm", "property": "orbital make-up of the electronic states", "method": {"name": "r²SCAN+rVV10, with Löwdin's projections of the states", "program": "our DFT code", "known_error": "In our tests on 61 crystals, our DFT code and VASP agreed within 0.05 eV on a centre and 1 point on a share nine times in ten, but another choice of orbitals often changes a share by 10 to 60% of itself, and typically moves a centre by 0.1 eV, or by 0.3 for an early metal's d and 0.7 for a metal's p."}, "notes": ["Our DFT code projects the states on free atoms' orbitals, made orthogonal by Löwdin's method, and our own script averages over energy, so counts and shares are approximate.", "A shell's centre is the mean energy of the middle 80% of its filled states, over all its element's atoms, and its marks are the means around their 10% and 90% points. Its count includes its share of the bonds, so a formally empty shell has one too.", "Energies are from the valence-band top, and states are counted down to −12 eV, or −17 for Cs 5p, Ce 5d and S 3p. A shell may have gaps between its marks, so its centre is a mean and needn't be a level. Weight in a distant band can pull a mark far out, and the centre too.", "The shares of the highest filled and the lowest empty state are means over any states that are degenerate with them. Those within 0.3 eV can differ, since a flatter band nearby can outweigh that state.", "The rest of the states lies in shells that aren't named, such as most elements' outer s, or in no orbital, as between the atoms. Most metals' empty p shells aren't projected on, so their neighbours' counts and shares take in part of that weight.", "The empty d shell of Cs isn't projected on, so the other atoms' shares take in part of that weight.", "The d shell of Ce is wide enough to take in part of the neighbours' states, so its weight in the filled states can be too high.", "These states are calculated without spin–orbit coupling, which would split Ce 4f and Cs 5p.", "The remaining notes are on the crystal's structure and ground state.", "r²SCAN leaves the 4f electron of trivalent Ce at the Fermi level, which can make an insulator a metal. A partly filled 4f shell has several states in r²SCAN, and a calculation can end in one that is up to 0.1 eV per atom above the lowest.", "r²SCAN+rVV10 puts Cu's and Ag's filled d levels too high, so such a compound's gap is typically 0.6 to 1.1 eV too narrow, and can close."], "caution": "The crystal's structure or ground state is in some doubt; see the notes after the results.", "values": {"filled_shells": {"Cs 5p": {"electrons_per_atom": 6.0, "centre_eV": -7.65, "lower_mark_eV": -8.0, "upper_mark_eV": -7.3}, "Ag 4d": {"electrons_per_atom": 9.8, "centre_eV": -3.53, "lower_mark_eV": -4.3, "upper_mark_eV": -1.1}, "Ce 5d": {"electrons_per_atom": 2.2, "centre_eV": null, "lower_mark_eV": null, "upper_mark_eV": -1.1}, "Ce 4f": {"electrons_per_atom": 1.0, "centre_eV": -0.76, "lower_mark_eV": -2.0, "upper_mark_eV": -0.2}, "S 3p": {"electrons_per_atom": 4.7, "centre_eV": -1.84, "lower_mark_eV": -4.0, "upper_mark_eV": -0.4}}, "shares_within_0.3_eV_of_the_valence_band_top_percent": {"S 3p": 63, "Ag 4d": 19, "Ce 4f": 12, "Ce 5d": 2, "the rest": 3}, "shares_within_0.3_eV_of_the_conduction_band_bottom_percent": {"Ce 4f": 97, "S 3p": 2, "Ce 5d": 1, "the rest": 1}, "shares_of_the_highest_filled_state_percent": {"S 3p": 69, "Ag 4d": 18, "Ce 4f": 7, "Ce 5d": 3, "the rest": 3}, "shares_of_the_lowest_empty_state_percent": {"Ce 4f": 99, "the rest": 1}}, "structure": {"cell": {"a": 4.149, "b": 15.026, "c": 10.567}, "sites": [["Cs", "4c", 0, 0.2589, 0.25], ["Ag", "4c", 0, 0.5428, 0.25], ["Ce", "4a", 0, 0, 0], ["S", "4c", 0, 0.9446, 0.25], ["S", "8f", 0, 0.3824, 0.5408]], "relaxed_in": "r²SCAN+rVV10", "starting_structure": "a calculated one, made by putting other elements into a structure from the Materials Project or the Crystallography Open Database and relaxing it with the learned potential PET-OMat"}, "ground_state": {"method": "r²SCAN+rVV10", "program": "our DFT code", "energy_above_hull_meV_per_atom": 0, "magnetic_order": "none"}, "notes_on_the_results": {"notes": ["Part of Ce 5d lies far down, among the s bands, which pull its lower mark down to −11.7 eV, and can pull its centre too, which comes out at −3.41 eV, so neither is given as a value.", "The highest energy at which Cs 5p holds most of the states is −7.32 eV, and the next band begins 2.90 eV above that.", "The remaining notes are on the crystal's structure and ground state.", "Its Ce comes out tetravalent, with no moment, which is doubtful in a compound without N, O, F or Cl: in our tests Ce was trivalent in all 30 such compounds that had a gap and a measured structure, though most of their formulas ask for that. So the real crystal, if it exists, may have moments on Ce, and then a narrower gap or none, whatever the method's usual error."]}, "run_times": {"this_property": ["Our DFT code, r²SCAN+rVV10 single point with density of states (12 atoms, 147 k-points, 1,176-point k-mesh for the density of states): 30 s on 16 vCPUs (AMD EPYC)."]}}